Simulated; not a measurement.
{"film": "RuAl", "face": "RuAl(110)", "precursor": "RuH2(PF3)4", "co_reactants": ["Al(C2H5)3"], "about": "A calculated cycle of thermal atomic layer deposition (ALD), in growth on one face of the film itself, so it says nothing of nucleation on another material. Its values are calculated, and use a measurement only where they say so. The precursor and the process may never have been tried, and volatility wasn't calculated. * marks an adsorbed species, (g) a gas and (s) a solid. Formulas show which atoms are joined, and no multiple bonds.", "caveat": "In rev-vdW-DF2's tests of this slab with Cl, CO and an adatom, a finer k-mesh than the energies' moved an energy of adsorption by up to 0.007 eV (0.4%), a wider cell (where the site was the same) by 0.01 eV (0.6%), and more held layers by 0.05 eV (2.7%), where the percentages are of those energies' mean size. The clean slab has no moment in rev-vdW-DF2, but r²SCAN+rVV10 has a magnetic state that is 1 meV an atom lower, which isn't used.", "series": ["Thermal ALD on RuAl(110) with Al(C2H5)3, in which the metal's precursor changes", "Thermal ALD on RuAl(110) from RuH2(PF3)4, in which the co-reactant changes", "Thermal ALD from RuH2(PF3)4 and Al(C2H5)3, in which the film or its face changes"], "conditions": "RuH2(PF3)4 at 10 Pa for 2 s, then Al(C2H5)3 at 100 Pa for 10 s, each followed by 5 s in vacuum. Single Al(C2H5)3 units are in equilibrium with larger molecules, which are taken to land as such units with no barrier.", "method": {"slab": "The slab was cut from the crystal at rev-vdW-DF2's lattice (a = 2.993 Å), and is 6.3 Å thick, with its lowest 50% of atoms held and Al and Ru outermost. In rev-vdW-DF2 its surface energy is 42% above that of the lowest face that was tried, (100), at chemical potentials midway between those of the film's equilibria with its two neighbouring solids.", "dft": "Plane-wave PAW DFT in our DFT code. Each adsorbed fragment and each step was calculated alone on a slab about 11 to 14 Å wide. Learned potentials proposed poses and paths, and rev-vdW-DF2 gave the structures and the adsorbates' harmonic vibrations. r²SCAN+rVV10, optB88-vdW and RPBE are single points on those. optB88-vdW is close kin to rev-vdW-DF2, so their agreement shows little. RPBE has no dispersion, and can leave a molecule unbound on those structures, which acts as a false barrier to its landing, so its kinetics means little for bulky precursors. r²SCAN+rVV10 would make this slab a magnet, so for states with a moment it ran without spin, and rev-vdW-DF2's change with spin was added. ", "network": "The steps were listed by rule: the loss of each ligand, the scissions of small fragments, chosen transfers of H and of ligands, and the ways to volatile products. A step outside that list may be faster. A metal complex or silane that any of our cycles doses is taken only in the pose in which it lands, even where a step makes it on the face. Some have a form that is lower by 0.2 to about 2 eV, so such a step can be far too slow. No step here joins C* to C2*, which can matter. The co-reactant by itself runs on all this cycle's steps, which depend on the precursor's ligands, so its own deposit, and whether growth counts as self-limited, can differ greatly between cycles on one face.", "rates": "Harmonic transition-state theory, on the adsorbates' own modes less a saddle's lowest, with those under 50 cm⁻¹ raised to that, and ideal gases with their full entropy. There's no tunnelling, and equivalent paths count once. Diffusion and a molecule's landing in its adsorbed state are assumed to have no barrier. An atom joins or leaves a solid, with no barrier, as a bare adatom. On a flat face a lone one usually lies well above the solid, so the last ligand may leave more easily at a real step or island. A metal atom can also do so with one of the face's O, as at a kink, and in a further run with one halogen. Either can give etching, which may or may not be real. Where DFT's layers of a compound film's own elements, or of Al or Zn, gather into islands, atoms also pass straight between those and the solids, which can speed etching as well as growth, though a step's values are a lone adatom's. Other atoms first have to leave theirs.", "simulation": "Our own mean-field rate equations, with 15 sites a nm² and nothing fitted to measurements, ran from the clean face for up to 100 cycles. Residues can go on building up for thousands, so even a growth that isn't marked as still changing may later fall, or stop. By-products never return, one with a metal, Si or B but no C or H leaves no faster than its vapour pressure in that functional allows (where it isn't also a reactant, and the calculated solids and 100 Pa of O2 can make it up; RPBE's is often many powers of ten above the others', and can give false etching), and the face keeps its structure. In a cycle, residues stay on top and block the face, and a solid that their chemical potentials favour is only noted. The precursor was also run by itself, on the steps that all its cycles on this face share, and once more with its metal's carbides, nitrides, oxides and phosphides free to grow and one atomic layer of the film within reach. Any carbon of its own can also become graphite, with no barrier, in a third such run, and in no other. In those three its own O, and its N except on a nitride, are crowded as its other fragments are. No other solid has a surface of its own, so the model can miss the growth of an oxide that ends a real window. The cycles ended sooner only where they repeated exactly, or were very slow to integrate. Any others are marked as still changing if their deposit varied by over 5% plus 0.005 atoms a nm² in the last 30, unless they swing. A swing's mean can depend on the time steps. The metal and each calculated compound of the film's two elements can grow, with no barrier to nucleation or to mixing, though a bare metal atom reaches a compound only through its pure solid, and one atomic layer of the earlier film can react in each cycle, or in the whole of a reactant's run by itself. Many windows rest on that depth. Bare foreign adatoms that are under 1e-20 a site name no solid, unless the face also holds islands of them, or bare carbon chains.", "crowding": "A fragment's binding weakens as in DFT's layers of it, or of one with the same two or more atoms other than H, and steeply beyond the densest, which a small cell can make too sharp for a large ligand. Any other, and NH3, is raised by the layer's spreading pressure times its van der Waals footprint, and if it's volatile by at most its binding. Any attraction in DFT's layers is left out, unless single atoms gather into islands. A gas with a calculated vapour pressure counts as volatile above 1e-4 Pa, a sharp switch that can itself start or stop the growth. Only this cycle's own layers lend their curves, so another cycle on this face may crowd the same fragment differently. A molecule that may lie on top of the layer takes almost no room, so one that evaporates slowly can pile up past a layer. A metal complex's saddle is raised as its reactants are, and any other by the mean of its two sides. There are no hydrogen bonds between unlike species, so NH3 and H2O are hindered too much. In 5678 of our rev-vdW-DF2 calculations of a fragment or a saddle in a layer of another, made after this rule was chosen, the mean rise was 0.52 eV, and 0.80 eV by this rule, whose mean error was 0.50 eV (77% of the rises' mean size). 40% of those layers were of O, CO, Cl or F, and 75% on pure metals. A full layer can jam, since a step's products need their whole size in it, which can give a false lack of growth. Growth can be very sensitive to those sizes: making one residue 7% smaller cut one cycle's a hundredfold, and giving fragments that differ only in H their own sizes, in place of one, moved some onsets by over 200 K, in several functionals alike. The model also assumes that H crowds only H, that bare metal atoms crowd only each other, that a co-reactant's own O, N, halogen, Si, B, Al or Zn species crowd only each other (but for O beside a halide or oxide precursor), and that all the rest crowd each other. In DFT's layers those groups do crowd each other. The assumption stands in for a real layer's defects and for reactions on top of it, so the groups' amounts can add up to more than a real face holds. One further run has a single group."}, "checks_against_measurements": ["This model missed our pass mark against published processes (70% of each outcome right, and temperatures within 50 K, better than guessing their median and 75% in order). So did an earlier version, whose cases guided its changes. It ran at its own doses, on flat faces, and is fitted to no case, but wasn't built blind to any. Growth counted, self-limited or not, at any temperature that the paper tried, unless one foreign solid stayed favoured. The figures are rev-vdW-DF2's. Its new cases are too few for a pass. Of 6 processes that grew the metal, it grew it in 3, but all of those are just old cases with one more dose. In 6 that grew an oxide or a nitride, it grew no metal, but nothing else either. For 7 precursors, its temperatures of decomposition were a mean 219 K from the published ones (42% of the absolute temperature; +162 K with its sign), or 120 K (23%; +40 K) if their carbon can become graphite, against 85 K for guessing their median. Many of the published ones are only upper bounds, and one is disputed. On the old cases, which are no test of the changes, it grew the metal in 19 of the 24 that did (RPBE in 4, and rev-vdW-DF2 in 2 if every adsorbate crowds every other), and wrongly in 3 of the 11 that didn't. It was off by 78 K (16%; +58 K) in 18 lowest reported temperatures of growth, against 47 K for guessing, and by 267 K (50%; +255 K) in 8 of decomposition, or 126 K (24%; +37 K) with graphite, against 86 K. Temperatures outside 50 to 650 °C count as those ends, and without graphite 9 of the 15 precursors didn't decompose below 650 °C. Most of the processes that grew the metal burn the ligands of Ru, Rh or Ir, and none confirms the model's growth from a chloride, or of a silicide or an aluminide.", "The model also missed our pass mark on published processes for Co, Cu, Ni, Pt, W and four nitrides, with no silicide or aluminide among them. They were listed beforehand, but the model was then changed after runs on closely related cycles, and a few weren't calculated. In rev-vdW-DF2 it grew the metal in 13 of 15 that did (7 if every adsorbate crowds every other, and 4 in RPBE), though two of those were only a Cu precursor's own decomposition. The count stayed at 13 until more of nitrogen's steps were added, which made it 14, but that came after these results had been seen, so the gain is no test. It grew the metal in just 2 of 12 more that had been set aside as poorer tests. It grew a conducting nitride in 2 of 10 that did, and only from 450 °C. Of 28 that gave an oxide, another nitride or nothing, it wrongly grew the conductor in 11 (4 with that crowding), and nothing in 14. With O₂ or O₃ as the only co-reactant, all 12 processes of Co, Cu, Ni and W really gave oxides, but it gave the metal in 7. It was off by a mean 122 K (23% of the absolute temperature; +89 K with its sign) in 11 lowest reported temperatures of growth, most of all on the nitrides, against 79 K for guessing their median. In 11 temperatures of decomposition, many only bounds and none on Cu or Ni, it was off by 264 K (51%; +264 K), or 135 K (26%; +84 K) with graphite, against 66 K. Those figures count as 650 °C the 2 that didn't grow below that, and the 7 that didn't decompose (1 with graphite).", "Against the tabulated enthalpies of 26 whole reactions of 12 precursors (halides, carbonyls and RuO₄), for each molecule of precursor, the mean absolute error was 1.57 eV (47% of the mean size) in rev-vdW-DF2, 1.59 (47%) in r²SCAN+rVV10, 1.94 (57%) in optB88-vdW and 1.76 (52%) in RPBE. Every one was too far uphill in every method, so the methods' spread doesn't show this error. VASP repeated three of them in all but RPBE, and was a further 0.05 to 0.36 eV uphill (2% to 13% of the error). In rev-vdW-DF2, 93 differences between them of over 0.3 eV (5.1 on average) were 15% off, and 95% had the right sign. So rev-vdW-DF2 missed our pass mark (0.5 eV and 15%). For 3 that burn two precursors' ligands, the mean absolute error was 5.53 eV (8.9% of the mean size) in rev-vdW-DF2, 4.46 (7.1%) in r²SCAN+rVV10, 5.67 (9.1%) in optB88-vdW and 4.88 (7.8%) in RPBE. So rev-vdW-DF2 missed our pass mark (the same).", "Against 15 barriers of small molecules on Ru, Rh, Ir and NiAl, derived from measurements (three are those of functionals that match molecular beams, one of them RPBE), the mean absolute error was 0.41 eV (46% of the mean size) in rev-vdW-DF2, 0.50 (55%) in r²SCAN+rVV10, 0.35 (39%) in optB88-vdW and 0.16 (18%) in RPBE. On average rev-vdW-DF2 put the 7 from the gas 0.56 eV (77%) too low, the 5 splittings on the surface 0.29 eV (31%) too low and the 3 recombinations 0.28 eV (22%) too high. In rev-vdW-DF2, 29 differences between them of over 0.2 eV (0.87 on average) were 58% off, and 86% had the right sign. So rev-vdW-DF2 missed our pass mark (0.2 eV and 25%, with differences under 50% off and 85% right in sign). RPBE met it. Trends between faces are barely tested. No measured case had a halogen, a precursor or a large ligand, or was on Mo or a silicide.", "Against 9 binding energies of H, O and small molecules on Ru, Rh and Ir, derived from measurements, the mean absolute error was 0.33 eV (29% of the mean size) in rev-vdW-DF2, 0.49 (43%) in r²SCAN+rVV10, 0.33 (29%) in optB88-vdW and 0.29 (25%) in RPBE. In rev-vdW-DF2, all of them were too strong. RPBE's error is mostly that of NH₃ and two alkanes, which it binds too weakly or not at all. In rev-vdW-DF2, 7 differences between them of over 0.2 eV (0.61 on average) were 25% off, and 100% had the right sign. So rev-vdW-DF2 missed our pass mark (0.2 eV and 25%, with differences under 50% off and 85% right in sign). Trends between faces are barely tested. No measured case had a halogen, a precursor or a large ligand, or was on Mo or a compound."], "this_network": {"fragments": 53, "steps": {"with a saddle": 68, "with no saddle on their lowest proposed path": 1, "with an estimated top": 4, "dropped, since a fragment of theirs falls apart by itself": 1, "left out for want of a value": 1}, "layers": 13, "left_out": ["RuH2(PF3)4* + H* → RuH(PF3)4* + H2*"]}, "how_steps_are_given": "Each functional's list is the reaction energy and the barrier (electronic, in eV), and log10 of the rate constant per second at 200, 300 and 400 °C. All are for the bare face, and count from reactants that lie apart, so crowding changes them. A rate is the constant times each reactant's coverage, and a landing's is for one site at its dose's pressure. The bonds and the prefactor are rev-vdW-DF2's, and the prefactor goes with the electronic barrier at 300 °C. The lists of fastest steps rank only scissions, chosen transfers and desorption, and not additions or most other reverse steps, which may be faster.", "cycle": {"simulation": "rev-vdW-DF2's at 150 °C", "outcome": "unlimited growth, off the film's composition, with solid AlF3 favoured; the precursor by itself deposits more if its residues can form Ru2P", "its last cycle's balance for each Ru atom, to two figures, without traces but with side reactions, which an endless supply of gas can make huge": "RuH2(PF3)4(g) → Ru(s) + 4 PF3(g) + H2(g)", "route": "One closed route along that cycle's net flows, for one unit of Ru. Others run beside it, so its net reaction needn't be the balance. On balance this route takes up no Al(C2H5)3.", "net": {"reaction": "RuH2(PF3)4(g) → Ru(s) + 4 PF3(g) + H2(g)", "electronic energy, and free energy at 200, 300 and 400 °C with each gas at 1 bar, in eV": {"rev-vdW-DF2": [2.13, -1.07, -1.68, -2.27], "r²SCAN+rVV10": [3.19, -0.01, -0.61, -1.21], "optB88-vdW": [2.1, -1.1, -1.7, -2.29], "RPBE": [1.66, -1.54, -2.14, -2.73]}, "agreement": "The functionals agree on the sign at 300 °C, where they differ by up to 1.53 eV, or 100% of its mean size.", "by_other_methods": {"about": "Enthalpy at 298 K, partly from measurement. The gases and the solid's free atoms are in each method, in Gaussians, with rev-vdW-DF2's vibrations. The atoms condense by their elements' measured enthalpies of sublimation (CRC Handbook, 2000), and a compound forms from its elements in rev-vdW-DF2. It has no spin–orbit coupling, whose lowering of a heavy atom would put deposition further downhill. No rate or simulation uses it. Against the tabulated enthalpies of 12 reductions of gaseous halides and oxides by H₂, the mean absolute error was 0.46 eV (20% of the mean size) in ωB97M-V, 0.55 (23%) in ωB97M(2) and 0.35 (15%) in CCSD(T). So ωB97M-V missed our pass mark (0.5 eV and 15%). On the 26 reactions by which the slabs' methods were checked, the mean absolute error was 0.72 eV (21% of the mean size) in ωB97M-V, 0.85 (25%) in ωB97M(2) and 0.32 (9.4%) in CCSD(T). On the 3 that burn ligands, the mean absolute error was 1.68 eV (2.7% of the mean size) in ωB97M-V, 1.68 (2.7%) in ωB97M(2) and 0.32 (2.1%) in CCSD(T) (on the 1 that gave a value). No scored case had Rh or Ir.", "enthalpy_at_25_°C_eV": {"CCSD(T)": 2.31, "ωB97M-V": 1.9, "ωB97M(2)": 2.57}}}, "doses": [{"dose": "RuH2(PF3)4", "sum": "RuH2(PF3)4(g) → Ru(s) + 4 PF3(g) + H2(g)", "steps": [{"step": "RuH2(PF3)4(g) → RuH2(PF3)4*", "rev-vdW-DF2": [-1.18, 0.0, 3.6, 3.5, 3.5], "r²SCAN+rVV10": [-1.47, 0.0, 3.6, 3.5, 3.5], "optB88-vdW": [-1.32, 0.0, 3.6, 3.5, 3.5], "RPBE": [0.35, 0.35, -5.4, -4.7, -4.2]}, {"step": "RuH2(PF3)4* → RuH(PF3)4* + H*", "note": "In DFT further bonds parted beyond its top.", "rev-vdW-DF2": [-2.06, 0.0, 13.0, 13.1, 13.1], "r²SCAN+rVV10": [-2.56, 0.0, 13.0, 13.1, 13.1], "optB88-vdW": [-1.88, 0.0, 12.9, 12.9, 12.9], "RPBE": [-1.22, 0.15, 11.2, 11.5, 11.7], "bonds_at_the_saddle": "Ru–H 1.89 Å", "log10_prefactor": 13.1}, {"step": "RuH(PF3)4* → Ru(PF3)4* + H*", "rev-vdW-DF2": [-0.45, 0.23, 10.6, 11.0, 11.3], "r²SCAN+rVV10": [-0.46, 0.24, 10.5, 10.9, 11.3], "optB88-vdW": [-0.43, 0.22, 10.6, 11.0, 11.3], "RPBE": [-0.47, 0.23, 10.5, 11.0, 11.3], "bonds_at_the_saddle": "Ru–H 2.43 Å", "log10_prefactor": 13.0}, {"step": "Ru(PF3)4* → Ru(PF3)3* + PF3*", "rev-vdW-DF2": [-0.76, 0.46, 8.0, 8.9, 9.5], "r²SCAN+rVV10": [-0.7, 0.55, 7.0, 8.1, 8.8], "optB88-vdW": [-0.78, 0.42, 8.4, 9.2, 9.7], "RPBE": [-1.2, 0.32, 9.4, 10.0, 10.5], "bonds_at_the_saddle": "Ru–P 2.91 Å", "log10_prefactor": 12.9}, {"step": "Ru(PF3)3* → Ru(PF3)2* + PF3*", "rev-vdW-DF2": [-0.62, 0.17, 11.0, 11.3, 11.6], "r²SCAN+rVV10": [-0.62, 0.26, 10.1, 10.6, 10.9], "optB88-vdW": [-0.58, 0.14, 11.3, 11.6, 11.8], "RPBE": [-0.74, 0.06, 12.2, 12.3, 12.4], "bonds_at_the_saddle": "Ru–P 3.66 Å", "log10_prefactor": 12.8}, {"step": "Ru(PF3)2* → Ru(PF3)* + PF3*", "rev-vdW-DF2": [-0.19, 0.44, 7.7, 8.5, 9.1], "r²SCAN+rVV10": [-0.05, 0.48, 7.3, 8.2, 8.8], "optB88-vdW": [-0.18, 0.42, 7.9, 8.7, 9.2], "RPBE": [-0.23, 0.41, 8.0, 8.7, 9.3], "bonds_at_the_saddle": "Ru–P 2.98 Å", "log10_prefactor": 12.4}, {"step": "Ru(PF3)* → Ru* + PF3*", "rev-vdW-DF2": [-0.58, 9.1, 9.6, 10.0], "r²SCAN+rVV10": [-0.65, 0.16, 10.5, 10.8, 11.0], "optB88-vdW": [-0.55, 9.1, 9.6, 10.0], "RPBE": [-0.46, 0.35, 8.5, 9.1, 9.6], "bonds_at_the_saddle": "Ru–P 3.11 Å", "log10_prefactor": 12.2}, {"step": "PF3* → PF3(g)", "times": "4", "rev-vdW-DF2": [2.05, 2.05, -4.4, -0.8, 1.7], "r²SCAN+rVV10": [2.42, 2.42, -8.3, -4.0, -1.0], "optB88-vdW": [2.02, 2.02, -4.1, -0.5, 1.9], "RPBE": [1.5, 1.5, 1.5, 4.1, 5.8], "log10_prefactor": 17.3}, {"step": "2 H* → H2*, with no saddle by assumption", "note": "Many starts of H2* fell apart as they relaxed on the learned potential PET-MAD, so the simulation lets it split and rejoin with no saddle, beside any path that has one. DFT didn't test that.", "reaction_energy_eV": {"rev-vdW-DF2": 0.52, "r²SCAN+rVV10": 0.66, "optB88-vdW": 0.5, "RPBE": 0.49}}, {"step": "H2* → H2(g)", "rev-vdW-DF2": [0.78, 0.78, 6.4, 7.8, 8.7], "r²SCAN+rVV10": [0.94, 0.94, 4.7, 6.4, 7.5], "optB88-vdW": [0.69, 0.69, 7.4, 8.6, 9.4], "RPBE": [0.56, 0.56, 8.7, 9.7, 10.4], "log10_prefactor": 14.7}, {"step": "Ru* → Ru(s)", "reaction_energy_eV": {"rev-vdW-DF2": -1.53, "r²SCAN+rVV10": -1.58, "optB88-vdW": -1.46, "RPBE": -1.42}}]}]}, "competing_reactions": {"fastest_steps_of_each_reactant_and_ligand": {"RuH2(PF3)4*": [{"step": "RuH2(PF3)4* → RuH(PF3)4* + H*", "values": "as above"}, {"step": "RuH2(PF3)4* → RuH2(PF3)3* + PF3*", "note": "Its top isn't a converged saddle, but is held where a learned potential's was.", "rev-vdW-DF2": [-2.78, 9.4, 10.0, 10.3], "r²SCAN+rVV10": [-3.04, 0.28, 9.5, 10.0, 10.4], "optB88-vdW": [-2.63, 0.31, 9.2, 9.8, 10.2], "RPBE": [-2.5, 6.8, 7.8, 8.5], "log10_prefactor": 12.5}, {"step": "RuH2(PF3)4* → RuH2(PF3)4(g)", "rev-vdW-DF2": [1.18, 1.18, 5.7, 7.9, 9.4], "r²SCAN+rVV10": [1.47, 1.47, 2.7, 5.4, 7.2], "optB88-vdW": [1.32, 1.32, 4.3, 6.7, 8.3], "RPBE": [-0.35, 0.0, 13.0, 13.1, 13.1], "log10_prefactor": 18.3}], "Al(C2H5)3*": [{"step": "Al(C2H5)3* → Al(C2H5)2* + C2H5*", "rev-vdW-DF2": [-0.31, 9.7, 10.3, 10.8], "r²SCAN+rVV10": [-0.38, 9.7, 10.4, 10.8], "optB88-vdW": [-0.17, 0.41, 9.0, 9.8, 10.3], "RPBE": [-0.45, 0.31, 10.0, 10.6, 11.0], "bonds_at_the_saddle": "Al–C 3.20 Å", "log10_prefactor": 13.3}, {"step": "Al(C2H5)3* → Al(C2H5)3(g)", "rev-vdW-DF2": [2.38, 2.38, -5.6, -1.2, 1.9], "r²SCAN+rVV10": [2.76, 2.76, -9.7, -4.6, -1.0], "optB88-vdW": [2.31, 2.31, -4.9, -0.6, 2.4], "RPBE": [0.56, 0.56, 13.0, 13.1, 13.1], "log10_prefactor": 19.7}], "PF3*": [{"step": "PF3* → PF2* + F*", "rev-vdW-DF2": [-0.51, 0.63, 6.7, 7.8, 8.6], "r²SCAN+rVV10": [-0.46, 0.7, 5.9, 7.2, 8.1], "optB88-vdW": [-0.5, 0.59, 7.1, 8.2, 8.9], "RPBE": [-0.27, 0.76, 5.2, 6.6, 7.6], "bonds_at_the_saddle": "P–F 2.36 Å", "log10_prefactor": 13.3}, {"step": "PF3* → PF3(g)", "values": "as above"}], "C2H5*": [{"step": "C2H5* → C2H4* + H*", "rev-vdW-DF2": [-0.46, 0.1, 12.8, 12.9, 12.9], "r²SCAN+rVV10": [-0.48, 0.11, 12.7, 12.8, 12.9], "optB88-vdW": [-0.45, 0.13, 12.5, 12.6, 12.7], "RPBE": [-0.42, 0.11, 12.6, 12.7, 12.8], "bonds_at_the_saddle": "C–H 1.51 Å", "log10_prefactor": 13.8}, {"step": "C2H5* → CH3CH* + H*", "rev-vdW-DF2": [-0.31, 0.21, 11.8, 12.0, 12.2], "r²SCAN+rVV10": [-0.4, 0.21, 11.8, 12.0, 12.2], "optB88-vdW": [-0.27, 0.25, 11.4, 11.7, 11.9], "RPBE": [-0.25, 0.25, 11.3, 11.6, 11.8], "bonds_at_the_saddle": "C–H 1.57 Å", "log10_prefactor": 13.8}, {"step": "C2H5* → CH2* + CH3*", "rev-vdW-DF2": [0.11, 1.11, 2.1, 4.2, 5.6], "r²SCAN+rVV10": [0.05, 1.22, 1.0, 3.2, 4.8], "optB88-vdW": [0.12, 1.07, 2.5, 4.5, 5.9], "RPBE": [0.18, 1.11, 2.2, 4.2, 5.6], "bonds_at_the_saddle": "C–C 2.05 Å", "log10_prefactor": 13.9}]}, "the_precursor_alone": {"about": "One dose and purge of the precursor on the clean face at 400 °C, in rev-vdW-DF2's simulation.", "gases_given_off_less_taken_up_per_nm2": {"RuH2(PF3)4(g)": -1.5, "H2(g)": 1.5, "PF3(g)": 1.4, "AlF3(g)": 0.56, "AlF(g)": 0.5}, "left_on_each_nm2": {"P*": 4.4, "AlF*": 3.4, "AlF3*": 1.6, "AlF2*": 1.4}, "one_of_its_routes": "RuH2(PF3)4(g) → Ru(s) + 4 PF3(g) + H2(g)", "steps": [{"step": "RuH2(PF3)4(g) → RuH2(PF3)4*", "values": "as above"}, {"step": "RuH2(PF3)4* → RuH(PF3)4* + H*", "values": "as above"}, {"step": "RuH(PF3)4* → Ru(PF3)4* + H*", "values": "as above"}, {"step": "Ru(PF3)4* → Ru(PF3)3* + PF3*", "values": "as above"}, {"step": "Ru(PF3)3* → Ru(PF3)2* + PF3*", "values": "as above"}, {"step": "Ru(PF3)2* → Ru(PF3)* + PF3*", "values": "as above"}, {"step": "Ru(PF3)* → Ru* + PF3*", "values": "as above"}, {"step": "PF3* → PF3(g)", "times": "4", "values": "as above"}, {"step": "2 H* → H2*, with no saddle by assumption", "values": "as above"}, {"step": "H2* → H2(g)", "values": "as above"}, {"step": "Ru* → Ru(s)", "values": "as above"}]}, "by_thermodynamics": {"about": "Each reactant's most favourable overall reaction by itself or with the film, whatever its rate, among the calculated solids and this network's gases, by rev-vdW-DF2's free energy at 300 °C.", "RuH2(PF3)4": {"reaction": "4 RuAl(s) + RuH2(PF3)4(g) → 4 AlF3(s) + Ru2P(s) + 3 RuP(s) + H2(g)", "electronic energy, and free energy at 200, 300 and 400 °C with each gas at 1 bar, in eV": {"rev-vdW-DF2": [-18.77, -17.83, -17.64, -17.43], "r²SCAN+rVV10": [-20.15, -19.21, -19.02, -18.82], "optB88-vdW": [-19.85, -18.91, -18.72, -18.51], "RPBE": [-14.56, -13.62, -13.42, -13.22]}, "agreement": "The functionals agree on the sign at 300 °C, where they differ by up to 5.60 eV, or 33% of its mean size."}, "Al(C2H5)3": {"reaction": "2 RuAl(s) + Al(C2H5)3(g) → Ru2Al3(s) + 9/4 C(s) + 15/4 CH4(g)", "electronic energy, and free energy at 200, 300 and 400 °C with each gas at 1 bar, in eV": {"rev-vdW-DF2": [-3.03, -4.48, -4.75, -5.01], "r²SCAN+rVV10": [-3.25, -4.7, -4.97, -5.23], "optB88-vdW": [-2.88, -4.33, -4.6, -4.86], "RPBE": [-2.92, -4.37, -4.64, -4.9]}, "agreement": "The functionals agree on the sign at 300 °C, where they differ by up to 0.37 eV, or 8% of its mean size."}}, "decomposition_in_the_gas": {"method": "Single points in Gaussian bases in our DFT code, on PBE0-D3(BJ) structures, for the single steps that a search with the learned potential OrbMol-v2 found likeliest. Saddles have transition-state theory's rates, and bonds that break without one a ceiling, from rejoining at every collision. The rates are for 10 Pa of the vapour in 100 Pa of N2, and are forward ones alone, so less is lost where the products rejoin. Surfaces, chains and routes of several steps aren't counted, and can be far faster. Against 5 measured rates of silanes' and aluminium alkyls' eliminations at high pressure, the rates were off by a mean factor of 18.1 in ωB97M-V, 19.8 in PBE0-D3(BJ) and 86.0 in r²SCAN-D4. As free-energy barriers, in ωB97M-V, 8 differences between them of over 0.2 eV (0.68 on average) were 29% off, and 100% had the right sign. So ωB97M-V missed our pass mark (tenfold, with differences under 50% off and 85% right in sign). No transition metal's rate was checked, nor the slowing at low pressure. These rates aren't in the simulation.", "RuH2(PF3)4": {"fastest_at_400_°C": "RuH2(PF3)4 → RuH2(PF3)3 + PF3", "log10 of a ceiling on the calculated channels' forward rate per second at 200, 300 and 400 °C": {"ωB97M-V": [-0.7, 2.8, 5.2], "PBE0-D3(BJ)": [-0.5, 2.6, 4.9], "r²SCAN-D4": [-0.1, 2.9, 5.0], "ωB97M(2)": [-1.4, 1.9, 4.3], "CCSD(T)": [-1.1, 2.2, 4.7]}}, "Al(C2H5)3": {"fastest_at_400_°C": "Al(C2H5)3 → AlH(C2H5)2 + C2H4", "log10 of the calculated channels' forward rate per second at 200, 300 and 400 °C": {"ωB97M-V": [-1.5, 1.0, 2.8], "PBE0-D3(BJ)": [-0.8, 1.6, 3.3], "r²SCAN-D4": [0.5, 2.6, 4.2], "ωB97M(2)": [-2.0, 0.6, 2.4], "CCSD(T)": [-1.8, 0.8, 2.6]}}}}, "simulated_growth": {"about": "Simulated every 25 °C. Growth is the metal's atoms a nm² in the last cycle, and counts from 0.15. It's unlimited, as in chemical vapour deposition, if it's over 30 or if a dose of the precursor by itself still deposits over a quarter as much after 200 to 1,900 s of it, on the shared steps, which lack any traps or routes that this cycle's add. That deposit may then still be changing, by tenfold or more. What one reactant deposits otherwise is named at about that share, and etching is a net loss of the metal. Such rates assume an endless supply of gas. Self-limited growth needn't be saturated, since the cycle may clear the residues that stop a reactant by itself. A window is where growth is self-limited, the metal's share of the deposit is within 9 at.% of the film's, the precursor doesn't go on depositing with its residues, and no foreign solid is named. One is named only if it's favoured at the end of every dose (in unlimited growth, of the precursor's), among the elements and the incomplete set of compounds, nearly all binary, that were calculated. The face also has to hold over one atom a nm² of each of its foreign elements, even if only in whole ligands, so a solid may be favoured within a window too. Of several, the one that gains most for each of its atoms is named, though another may be more stable. All four functionals put every checked deposition from a halide, a carbonyl or RuO4 too far uphill, by about half of its enthalpy's mean size, so a lack of growth, or etching, may be false even where they agree.", "doubt": "Any metal from the precursor by itself grows at this compound face's rates, though it would soon cover the face, so such growth may be false.", "rev-vdW-DF2": {"outcomes": {"50 to 100 °C": "no growth of RuAl, with solid AlF3 favoured", "125 °C": "no growth of RuAl, with solid AlF3 favoured; the precursor by itself deposits more if its residues can form Ru2P", "150 to 225 °C": "unlimited growth, off the film's composition, with solid AlF3 favoured; the precursor by itself deposits more if its residues can form Ru2P", "250 to 325 °C": "unlimited growth, off the film's composition, with solid AlF3 favoured; the co-reactant by itself, from the clean face, goes on depositing its own metal; the precursor by itself deposits more if its residues can form Ru2P", "350 to 650 °C": "the cycles deposit an excess of the co-reactant's metal, with solid C favoured; the co-reactant by itself, from the clean face, goes on depositing its own metal; the precursor by itself deposits more if its residues can form Ru2P"}, "°C": [100, 150, 200, 250, 300, 350, 400], "Ru in a cycle": [0.0058, 0.19, 0.36, 0.36, 0.36, 0, 0], "Al in a cycle": [0, 0, 0, 0, 0, 3.9, 51], "Ru from the precursor alone": [0, 0.13, 0.35, 0.38, 0.41, 0.41], "the same if its residues can form solids": [0.11, 0.33, 0.41, 0.51, 0.58, 0.6, 0.62], "atoms from Al(C2H5)3 alone, in one dose after a long exposure of the clean face": [0.0086, 0, 0.026, 0.31, 3.0, 20, 96], "still_changing_in_the_last_cycle": "325 to 375 °C", "at_125_°C_where_the_cycles_give_no_growth": {"left_on_each_nm2": {"PF*": 6.5, "AlF3*": 4.5, "PF2*": 1.1, "H*": 0.85}, "most_limiting_step": "PF3* → PF3(g), in the dose and purge of RuH2(PF3)4. Its barrier on the bare face is 2.05 eV. Made ten times faster both ways, it raises the growth a few cycles later from 0.053 to 0.21, the most of 13 tried that pile up no residue. Over the last 20 of 200 more cycles the mean growth is 0.21 with that haste, and 0.053 without."}}, "r²SCAN+rVV10": {"outcomes": {"50 to 150 °C": "no growth of RuAl, with solid AlF3 favoured", "175 to 200 °C": "no growth of RuAl, with solid AlF3 favoured; the precursor by itself deposits more if its residues can form Ru2P", "225 to 250 °C": "unlimited growth, off the film's composition, with solid AlF3 favoured; the precursor by itself deposits more if its residues can form Ru2P", "275 to 425 °C": "unlimited growth, off the film's composition, with solid AlF3 favoured; the co-reactant by itself, from the clean face, goes on depositing its own metal; the precursor by itself deposits more if its residues can form Ru2P", "450 °C": "unlimited growth, off the film's composition, with solid C favoured; the co-reactant by itself, from the clean face, goes on depositing its own metal; the precursor by itself deposits more if its residues can form Ru2P", "475 to 650 °C": "the cycles deposit an excess of the co-reactant's metal, with solid C favoured; the co-reactant by itself, from the clean face, goes on depositing its own metal; the precursor by itself deposits more if its residues can form Ru2P"}, "°C": [100, 150, 200, 250, 300, 350, 400], "Ru in a cycle": [0, 0.0051, 0.073, 0.36, 0.45, 0.51, 0.54], "Al in a cycle": [0, 0, 0, 0, 0, 0, 0], "Ru from the precursor alone": [0, 0, 0.057, 0.41, 0.45, 0.49], "the same if its residues can form solids": [0.0067, 0.079, 0.36, 0.44, 0.59, 0.84, 1.1], "atoms from Al(C2H5)3 alone, in one dose after a long exposure of the clean face": [0, 0, 0.023, 0.091, 0.91, 6.1, 31], "still_changing_in_the_last_cycle": "450 to 525 °C", "at_200_°C_where_the_cycles_give_no_growth": {"left_on_each_nm2": {"PF*": 6.5, "AlF3*": 4.5, "H*": 1.9, "PF2*": 0.97}, "most_limiting_step": "PF3* → PF3(g), in the dose and purge of RuH2(PF3)4. Its barrier on the bare face is 2.42 eV. Made ten times faster both ways, it raises the growth a few cycles later from 0.073 to 0.25, the most of 12 tried that pile up no residue. Over the last 20 of 200 more cycles the mean growth is 0.24 with that haste, and 0.072 without."}}, "optB88-vdW": {"outcomes": {"50 to 75 °C": "no growth of RuAl, with solid AlF3 favoured", "100 to 125 °C": "no growth of RuAl, with solid AlF3 favoured; the precursor by itself deposits more if its residues can form RuP", "150 to 200 °C": "unlimited growth, off the film's composition, with solid AlF3 favoured; the precursor by itself deposits more if its residues can form RuP", "225 to 325 °C": "unlimited growth, off the film's composition, with solid AlF3 favoured; the co-reactant by itself, from the clean face, goes on depositing its own metal; the precursor by itself deposits more if its residues can form RuP", "350 to 650 °C": "the cycles deposit an excess of the co-reactant's metal, with solid C favoured; the co-reactant by itself, from the clean face, goes on depositing its own metal; the precursor by itself deposits more if its residues can form RuP"}, "°C": [100, 150, 200, 250, 300, 350, 400], "Ru in a cycle": [0.032, 0.27, 0.39, 0.36, 0, 0.01], "Al in a cycle": [0, 0, 0, 0, 0, 7.1, 47], "Ru from the precursor alone": [0.01, 0.25, 0.38, 0.37, 0.37, 0.37, 0.38], "the same if its residues can form solids": [0.2, 0.37, 0.47, 0.59, 0.64, 0.63, 0.63], "atoms from Al(C2H5)3 alone, in one dose after a long exposure of the clean face": [0, 0.0065, 0.045, 0.51, 4.2, 23, 96], "still_changing_in_the_last_cycle": "350 °C", "at_125_°C_where_the_cycles_give_no_growth": {"left_on_each_nm2": {"PF*": 6.8, "AlF3*": 4.7, "PF2*": 0.66, "F*": 0.23}, "most_limiting_step": "PF3* → PF3(g), in the dose and purge of RuH2(PF3)4. Its barrier on the bare face is 2.02 eV. Made ten times faster both ways, it raises the growth a few cycles later from 0.15 to 0.35, the most of 13 tried that pile up no residue. Over the last 20 of 200 more cycles the mean growth is 0.34 with that haste, and 0.15 without."}}, "RPBE": {"outcomes": {"50 °C": "no growth of RuAl", "75 to 425 °C": "no growth of RuAl, with solid C favoured", "450 to 500 °C": "no growth of RuAl, with solid C favoured; the co-reactant by itself, from the clean face, goes on depositing its own metal", "525 to 650 °C": "the cycles deposit an excess of the co-reactant's metal, with solid C favoured; the co-reactant by itself, from the clean face, goes on depositing its own metal"}, "°C": [100, 150, 200, 250, 300, 350, 400], "Ru in a cycle": [0, 0, 0, 0, 0, 0, 0], "Al in a cycle": [0, 0, 0, 0, 0.0098, 0.039, 0.073], "Ru from the precursor alone": [0, 0, 0, 0, 0, 0, 0], "atoms from Al(C2H5)3 alone, in one dose after a long exposure of the clean face": [0, 0, 0, 0, 0.0091, 0.021, 0.063], "still_changing_in_the_last_cycle": "125 to 150, 275 and 375 to 400 °C", "at_400_°C_where_the_cycles_give_no_growth": {"left_on_each_nm2": {"Al*": 14, "Al(C2H5)*": 4.6, "C*": 3.9}, "most_limiting_step": "RuH2(PF3)4* → RuH2(PF3)3* + PF3*, in the dose and purge of RuH2(PF3)4. Its barrier on the bare face is 0.53 eV. Made ten times faster both ways, it raises the growth a few cycles later from 2.2e-08 to 2.1e-07, the most of 37 tried that pile up no residue. Over the last 20 of 200 more cycles the mean growth is 2.1e-07 with that haste, and 2.2e-08 without."}}, "rev-vdW-DF2, if every adsorbate crowds every other": {"50 to 150 °C": "no growth of RuAl, with solid AlF3 favoured", "175 to 325 °C": "no growth of RuAl, with solid C favoured", "350 to 650 °C": "no growth of RuAl, with solid C favoured; the precursor by itself deposits more if its residues can form Ru2P"}}, "one_simulated_cycle": {"about": "Cycle 100 of rev-vdW-DF2's simulation at 150 °C, on each nm². Only the largest amounts are given.", "doses": [{"dose": "RuH2(PF3)4", "gases_given_off_less_taken_up": {"PF3(g)": 0.73, "RuH2(PF3)4(g)": -0.19, "H2(g)": 0.088}, "left_after_its_purge": {"PF*": 6.5, "AlF3*": 4.5, "PF2*": 1.0, "AlF*": 0.74, "H*": 0.63, "F*": 0.07}, "change_in_solids": {"Ru(s)": 0.16, "RuAl(s)": 0.033}}, {"dose": "Al(C2H5)3", "gases_given_off_less_taken_up": {"H2(g)": 0.11, "PF3(g)": 0.044}, "left_after_its_purge": {"PF*": 6.6, "AlF3*": 4.5, "PF2*": 0.92, "AlF*": 0.8, "H*": 0.42, "F*": 0.13}, "change_in_solids": {"Ru(s)": 0.033, "RuAl(s)": -0.033}}]}, "simulated_window_up_to_400_°C": {"rev-vdW-DF2": "none", "r²SCAN+rVV10": "none", "optB88-vdW": "none", "RPBE": "none", "agreement": "No functional has one.", "rev-vdW-DF2, if every adsorbate crowds every other": "none", "rev-vdW-DF2, if the steps whose tops weren't found have no barrier": "none"}}